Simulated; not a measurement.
{"formula": "TiSb2", "space_group": "I4/mcm", "property": "phonon spectrum", "method": {"name": "harmonic phonons by finite displacements in r²SCAN", "program": "The DFT code for the forces and phonopy 4.13 for the interpolation, with our own scripts for the force constants and sums", "known_error": "In our tests on crystals that r²SCAN makes metals without moments, the entropy at 298 K was typically 2% from the measured one and at worst 13% too low (13 crystals), the highest optical frequency at Γ, without any longitudinal shift, typically 4% and at worst 14% (14), and the zone's boundary wasn't tested."}, "notes": ["The force constants are from frozen waves at 4 distinct wavevectors, on a superlattice that is at least 11 Å across.", "The electrons are smeared by 0.15 eV, which weakens any anomaly that comes from the Fermi surface.", "The sums over the modes are given whether or not the crystal survives to each temperature, and leave out anharmonicity, thermal expansion and the electrons' part.", "The k-points can move a metal's low modes far: in our tests a denser mesh raised one by half in one metal, and made a large imaginary one real in another.", "An instability that the Fermi surface causes between the calculated wavevectors could be missed, as could a weak one to a uniform strain.", "The Debye temperature is that of a Debye spectrum with the same mean frequency, and can lie far from the usual one, which rests on the sound waves.", "The dispersion's lines are in the reciprocal axes of the conventional cell, and run from Γ up to the wave that doubles the primitive cell. A point with * is interpolated, which is least sure for the lowest branches, and can make a real mode imaginary.", "Wavevectors q are in the reciprocal axes of the conventional cell.", "The values leave out spin–orbit coupling."], "caution": "The crystal's structure or ground state is in some doubt; see the notes after the results.", "values": {"has_imaginary_modes": false, "highest_frequency_cm-1": 277, "optical_frequencies_at_gamma_cm-1": [82, 82, 100, 108, 108, 127, 140, 172, 172, 179, 230, 230, 254, 254, 276], "frequencies_at_zone_boundary_cm-1": {"q = (1/2, 1/2, 0)": [69, 74, 86, 95, 97, 104, 106, 126, 135, 138, 163, 163, 173, 220, 223, 243, 260, 274], "q = (0, 0, 1)": [74, 74, 95, 95, 97, 122, 122, 124, 132, 149, 151, 159, 188, 230, 230, 236, 236, 277], "q = (1/2, 0, 1/2)": [78, 78, 94, 94, 96, 96, 118, 118, 129, 129, 173, 173, 219, 219, 239, 239, 245, 245]}, "dispersion_cm-1": {"(ζ, 0, 0)": {"ζ = 0": [0, 0, 0, 82, 82, 100, 108, 108, 127, 140, 171, 172, 179, 230, 230, 254, 254, 276], "ζ = 1/4*": [31, 36, 66, 85, 86, 99, 106, 108, 127, 140, 169, 172, 178, 230, 232, 251, 251, 275], "ζ = 1/2*": [55, 69, 84, 90, 103, 104, 106, 122, 125, 139, 162, 173, 174, 231, 236, 242, 242, 275], "ζ = 3/4*": [70, 77, 92, 95, 99, 109, 118, 124, 136, 145, 154, 165, 182, 234, 234, 234, 237, 276], "ζ = 1": [74, 74, 95, 95, 97, 122, 122, 124, 132, 149, 151, 159, 188, 230, 230, 236, 236, 277]}, "(ζ, ζ, 0)": {"ζ = 0": [0, 0, 0, 82, 82, 100, 108, 108, 127, 140, 171, 172, 179, 230, 230, 254, 254, 276], "ζ = 1/8*": [22, 29, 45, 82, 85, 99, 107, 108, 128, 140, 170, 172, 178, 229, 232, 250, 255, 275], "ζ = 1/4*": [42, 55, 82, 85, 93, 97, 104, 109, 128, 139, 168, 170, 177, 227, 237, 238, 257, 275], "ζ = 3/8*": [59, 76, 79, 96, 101, 102, 103, 122, 127, 138, 164, 166, 175, 224, 226, 241, 259, 274], "ζ = 1/2": [69, 74, 86, 95, 97, 104, 106, 126, 135, 138, 163, 163, 173, 220, 223, 243, 260, 274]}, "(0, 0, ζ)": {"ζ = 0": [0, 0, 0, 82, 82, 100, 108, 108, 127, 140, 171, 172, 179, 230, 230, 254, 254, 276], "ζ = 1/4*": [43, 43, 58, 87, 87, 98, 111, 111, 129, 140, 169, 182, 188, 231, 231, 251, 251, 262], "ζ = 1/2*": [74, 74, 92, 92, 96, 97, 117, 117, 131, 138, 165, 186, 226, 227, 232, 232, 244, 244], "ζ = 3/4*": [79, 79, 94, 94, 96, 117, 121, 121, 132, 138, 161, 182, 188, 231, 231, 238, 238, 263], "ζ = 1": [74, 74, 95, 95, 97, 122, 122, 124, 132, 149, 151, 159, 188, 230, 230, 236, 236, 277]}}, "density_of_states": {"bin_width_cm-1": 20, "percent_of_modes": [0, 0, 2, 7, 19, 13, 14, 1, 12, 3, 2, 15, 10, 3]}, "mean_frequency_cm-1": 153, "mean_frequency_by_element_cm-1": {"Ti": 223, "Sb": 118}, "debye_temperature_of_the_mean_frequency_K": 294, "widest_gap_cm-1": 0, "zero_point_energy_meV_per_atom": 28.5, "vibrational_free_energy_meV_per_atom": {"50 K": 28, "100 K": 24, "200 K": 3, "298 K": -29, "600 K": -169, "1000 K": -415}, "vibrational_entropy_J_per_K_mol_atoms": {"50 K": 3.8, "100 K": 12.5, "200 K": 26.3, "298 K": 35.6, "600 K": 52.5, "1000 K": 65.1}, "isochoric_heat_capacity_J_per_K_mol_atoms": {"50 K": 8.2, "100 K": 16.8, "200 K": 22.3, "298 K": 23.7, "600 K": 24.6, "1000 K": 24.8}, "isochoric_specific_heat_at_298_K_J_per_g_K": 0.244, "mean_on_site_force_constant_N_per_m": {"Ti": 145, "Sb": 112}, "rms_displacement_along_one_axis_at_298_K_Å": {"Ti": 0.069, "Sb": 0.079}, "rms_displacement_along_one_axis_at_0_K_Å": {"Ti": 0.042, "Sb": 0.036}, "rms_displacement_by_axis_at_298_K_Å": {"Ti": {"c": 0.074, "perpendicular to c": 0.067}, "Sb": {"c": 0.094, "perpendicular to c": 0.071}}}, "structure": {"cell": {"a": 6.695, "c": 5.804}, "sites": [["Ti", "4a", 0, 0, 0.25], ["Sb", "8h", 0.1518, 0.6518, 0]], "relaxed_in": "r²SCAN", "starting_structure": "a measured one from the Crystallography Open Database"}, "ground_state": {"method": "r²SCAN", "program": "dft", "energy_above_hull_meV_per_atom": 0, "magnetic_order": "none"}, "notes_on_the_results": {"notes": ["The zone's boundary is listed only where a wave doubles the cell. The softest mode there has 99% of its kinetic energy on Sb, and moves the atoms mostly along c. Sb moves furthest.", "The spectrum has no gap wider than 6 cm⁻¹.", "The remaining notes are on the crystal's structure and ground state.", "Learned potentials relaxed some other structures of this formula and put them higher, and DFT didn't calculate them, so one may still be lower."]}, "run_times": {"this_property": ["r²SCAN single point (6 atoms, 768 k-points): 11 s on 4 vCPUs (AMD EPYC).", "r²SCAN single point, 14 runs: from 14 s (6 atoms, 768 k-points) to 45 s (12 atoms, 384 k-points) on 16 vCPUs (AMD EPYC), summing to 6.6 min.", "phonopy, phonon spectrum and thermal properties from given force constants (6 atoms): 2 s on 4 vCPUs (AMD EPYC).", "phonopy, phonon density of states from given force constants (6 atoms): 2 s on 4 vCPUs (AMD EPYC).", "phonopy, phonon dispersion from given force constants (6 atoms): 2 s on 4 vCPUs (AMD EPYC).", "Together these used 1.8 vCPU-hours."]}}